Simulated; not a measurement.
{"formula": "(NH4)3Ga2(PO4)3", "space_group": "C2/c", "property": "band gap", "method": {"name": "HSE06, without phonons or spin–orbit coupling, but for the values that name the coupling", "program": "dft"}, "structure": {"cell": {"a": 13.373, "b": 10.222, "c": 9.063, "beta": 110.59}, "sites": [["N", "4e", 0, 0.0975, 0.25], ["N", "8f", 0.1112, 0.2047, 0.9605], ["H", "8f", 0.0415, 0.0347, 0.1998], ["H", "8f", 0.0322, 0.1758, 0.9351], ["H", "8f", 0.0527, 0.1548, 0.3335], ["H", "8f", 0.1125, 0.2568, 0.864], ["H", "8f", 0.1379, 0.2655, 0.0569], ["H", "8f", 0.1592, 0.1228, 0.978], ["Ga", "8f", 0.1669, 0.4249, 0.5781], ["P", "4e", 0, 0.505, 0.25], ["P", "8f", 0.2083, 0.1246, 0.6613], ["O", "8f", 0.0508, 0.4121, 0.3913], ["O", "8f", 0.0805, 0.404, 0.715], ["O", "8f", 0.0925, 0.1023, 0.6443], ["O", "8f", 0.2147, 0.4139, 0.1713], ["O", "8f", 0.2315, 0.0444, 0.5336], ["O", "8f", 0.2369, 0.2702, 0.6548]], "relaxed_in": "r²SCAN", "starting_structure": "a calculated one from the Materials Project"}, "values": {"band_gap_eV": 6.24, "gap_type": "direct", "valence_top_at": "Γ", "conduction_bottom_at": "Γ", "least_direct_gap_eV": 6.24, "band_gap_with_spin_orbit_eV": 6.24}, "ground_state": {"method": "r²SCAN", "program": "dft", "energy_above_hull_meV_per_atom": 0, "band_gap_eV": 5.03, "magnetic_order": "none"}, "notes_on_the_results": {"notes": ["Spin–orbit coupling doesn't change the gap in r²SCAN on this structure, and so is taken not to change HSE06's."], "on_the_method": {"known_error": "In our tests on 19 crystals other than halides to which it gave over 6 eV, HSE06 missed the measured gap, mostly an edge of absorption, by 0.65 eV on average, and was usually too narrow."}}, "run_times": {"this_property": ["HSE06 single point with band energies (64 atoms, 12 k-points, bands at 3 k-points): 30 s on 16 vCPUs (AMD EPYC).", "r²SCAN+SOC single point with band energies (64 atoms, 18 k-points, with a search for the band edges over many further k-points): 41 s on 16 vCPUs (AMD EPYC).", "Together these used 19 vCPU-minutes.", "Of these, the runs added for a study of the band edges with spin–orbit coupling (methods run: r²SCAN+SOC) used 11 vCPU-minutes.", "A calculation may also rest on runs that weren't added for it."]}}